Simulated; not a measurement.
{"formula": "BiFeF6", "space_group": "R-3", "property": "effective masses", "method": {"name": "r²SCAN+U without spin–orbit coupling or phonons, as the bare bands' conductivity masses, averaged over each edge's carriers at 300 K", "program": "The DFT code and BoltzTraP2 26.3.1"}, "notes": ["A carrier's mass is the harmonic mean over directions.", "The distance to the next band is the least at one k-point, among the states within 0.1 eV of the edge.", "The masses are averaged over magnetic domains.", "Spin–orbit coupling on its heavy atoms can change the masses markedly.", "The moments are held in their order, which a real crystal may have lost at 300 K. Another order, even of nearly the same energy, can halve or double a heavy mass.", "Values are capped at 50 mₑ. A heavier mass is only rough, and the interpolation's noise can make it far too light.", "These masses can depend strongly on the U, and with the same U two codes differed by a quarter in one of our tests. Real carriers in such a crystal may hop as small polarons, which are left out.", "The remaining notes are on the crystal's structure and ground state.", "In our tests on five chlorides and bromides, the gap in r²SCAN with a U was up to 1.5 eV too narrow. We have tested no fluoride, whose gap may be several eV too narrow.", "r²SCAN+U can choose the wrong magnetic order, or give one to a crystal that really has none."], "caution": "Some of these results are doubtful; see the notes after them.", "structure": {"cell": {"a": 5.344, "c": 14.754}, "sites": [["Bi", "3a", 0, 0, 0], ["Fe", "3b", 0, 0, 0.5], ["F", "18f", 0.0324, 0.3788, 0.2435]], "relaxed_in": "r²SCAN+U (U = 2.5 eV on Fe)", "starting_structure": "a calculated one, made by putting other elements into a structure from the Materials Project or the Crystallography Open Database and relaxing it with the learned potential PET-OMat"}, "values": {"electron_mass_mₑ": "over 50", "electron_masses_by_direction_mₑ": {"in the ab plane": "over 50", "along c": 35}, "electron_density_of_states_mass_mₑ": 30, "effective_density_of_conduction_states_at_300_K_per_cm3": 4.2e+21, "distance_to_the_next_conduction_band_of_its_spin_eV": 0.0, "hole_mass_mₑ": 1.4, "hole_masses_by_direction_mₑ": {"in the ab plane": 1.4, "along c": 1.4}, "hole_density_of_states_mass_mₑ": 1.5, "effective_density_of_valence_states_at_300_K_per_cm3": 4.6e+19, "distance_to_the_next_valence_band_of_its_spin_eV": 0.5}, "ground_state": {"method": "r²SCAN+U", "program": "dft", "energy_above_hull_meV_per_atom": 54, "magnetic_order": "antiferromagnetic"}, "notes_on_the_results": {"notes": ["Electrons: 96 mₑ in the ab plane and 35.2 along c, with a harmonic mean of 61. Their density-of-states mass, with all bands and valleys, is 30.1 mₑ. At the edge's own wavevector, the next band of its spin lies 0.07 eV higher. Among the states within 0.1 eV of the edge, that vertical distance falls to zero.", "The magnetic cell is twice as large as the crystal's primitive cell. That folds the bands, so the next band can be the same one, brought from another wavevector."], "on_the_method": {"known_error": "We have no test on magnets or on bands as narrow as its electrons', whose masses depend strongly on the functional and the U, and whose real carriers often hop as small polarons."}}, "run_times": {"this_property": ["r²SCAN+U single point with band energies, 5 runs (16 atoms, 200 k-points, spin-polarised): from 30 s (bands at 114 k-points) to 58 s (bands at 320 k-points) on 16 vCPUs (AMD EPYC), summing to 3.7 min.", "BoltzTraP2, band interpolation and Boltzmann transport (16 atoms, 10 bands, 641 irreducible k-points): 19 s on 4 vCPUs (AMD EPYC).", "Together these used 61 vCPU-minutes."]}}